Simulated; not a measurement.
{"formula": "Ca2NiAg", "space_group": "Amm2", "property": "optical response and colour of a metal", "method": {"name": "r²SCAN", "program": "dft", "known_error": "In our tests on 21 metals, its reflectance near 633 nm missed the measured one by 4 percentage points in the median, but by 19 to 28 in copper, TiN and AuAl₂, and in an earlier test by 38 in VN."}, "notes": ["The spectrum is that of independent particles, without local fields or spin–orbit coupling. The free electrons' damping isn't calculated, but taken as 0.1 eV. The transitions between bands are smeared by 0.1 eV, and their lifetimes, which would smooth peaks and dips, are left out.", "A reflectance is a flat surface's at normal incidence, and the colour is that of its mirror reflection in daylight. They and ε are means over polarisations. The film is free-standing and has that mean ε, and the sunlight is AM1.5G. The sphere is far smaller than the wavelength, and a value for a range is a mean over photon energy.", "r²SCAN puts the filled d bands of Ag too high, so any transitions from them begin too low, in a true metal by some tenths of an eV.", "The lowest plasmon is taken as the first energy at which ε₁ rises through zero with an ε₂ under 2, or under 5 if that zero is sharp. The strongest peak of energy loss can lie far higher."], "values": {"unscreened_plasma_energy_of_free_electrons_eV": 3.97, "least_unscreened_plasma_energy_over_polarisations_eV": 3.17, "polarisation_of_plasmon_and_onset": "along a", "lowest_plasmon_eV": 5.15, "interband_onset_eV": null, "reflectance_percent": {"450 nm": 58, "550 nm": 58, "633 nm": 61, "650 nm": 60}, "permittivity_at_633_nm": {"ε1": -7.4, "ε2": 16}, "interband_ε2": {"0.5 eV": 29, "0.75 eV": 38, "1 eV": 26, "1.25 eV": 22, "1.5 eV": 20, "2 eV": 15, "3 eV": 7.2, "5 eV": 1.8}, "plasmonic_quality_−ε1/ε2_at_633_nm": 0.47, "colour_CIELAB": {"L*": 81, "a*": 1, "b*": 0, "C*": 1}, "sunlight_absorbed_by_an_opaque_piece_percent": 39, "daylight_through_a_10_nm_film_percent": 32, "width_of_hyperbolic_range_eV": 0.0, "absorption_of_a_small_sphere_in_water_um2_per_um3": {"400 to 700 nm": 24, "700 to 1350 nm": 6.6}, "mean_interband_ε2_from_800_to_2500_nm": 27}, "structure": {"cell": {"a": 4.299, "b": 4.131, "c": 10.849}, "sites": [["Ca", "2a", 0, 0, 0], ["Ca", "2b", 0.5, 0, 0.2851], ["Ni", "2a", 0, 0, 0.7094], ["Ag", "2b", 0.5, 0, 0.579]], "relaxed_in": "r²SCAN", "starting_structure": "a calculated one from the Alexandria database"}, "ground_state": {"method": "r²SCAN", "program": "dft", "energy_above_hull_meV_per_atom": 89, "magnetic_order": "none"}, "notes_on_the_results": {"notes": ["The free electrons' plasma energy is 3.97 eV (4.9 along a, 3.6 along b and 3.2 along c). The plasmon is given for light polarised along a, where the crystal conducts best. With the transitions between bands, the lowest plasmon lies at 5.15 eV, where that polarisation's ε₁ rises through zero and ε₂, with the free electrons' part, is 1.5. By axis, the lowest plasmons are: 5.15 eV along a, none under 8 eV (a zero at 4.74 eV is too damped) along b and 5.14 eV (a zero at 0.49 eV is too damped) along c.", "Up to 8 eV, the mean ε₂ of the transitions between bands has local peaks of 38 at 0.7 eV and 2.9 at 6.0 eV. For light polarised along a, the ε₂ of the transitions between bands is already over 1 at 0.3 eV, the lowest energy that is looked at, so no onset is given. A clear window, in which it stays under 1 just above the plasmon, is looked for only where the plasmon lies under 5 eV.", "At 633 nm, by axis, ε is −13 + 16i along a, −5.5 + 13i along b and −3.7 + 18i along c. Depending on the polarisation, it reflects 69% along a, 57% along b and 56% along c, a contrast of 13 points.", "Between 0.5 and 5 eV, a small sphere of it in water absorbs with its most prominent peak at 4.00 eV, where its cross-section for each volume is 162 μm² per μm³ and ε is −3.3 + 1.7i for the polarisation that absorbs most. The sphere's plasmon needs ε₁ near −3.5 and a small ε₂.", "From 5.34 eV to 6.65 eV, ε₁ is negative for one polarisation and positive for another, and that is the widest of several such stretches. But to count as hyperbolic it has to be larger in size than ε₂ in both, and no such range is 0.05 eV wide. Within that stretch it comes nearest at 5.48 eV, where ε is 0.45 + 2.0i along a, 0.88 + 2.9i along b and −0.84 + 2.8i along c."]}, "run_times": {"this_property": ["r²SCAN single point with independent-particle optics (4 atoms, 672 k-points, 336-point k-mesh for the optics, 73 bands, k·p interpolation between the k-points): 38 s on 4 vCPUs (AMD EPYC)."]}}